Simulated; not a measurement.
{"formula": "C8H16Au2N8Ni", "space_group": "C2/m", "property": "magnetic ground state among collinear orders", "method": {"name": "r²SCAN+rVV10", "program": "dft", "known_error": "On insulators without a U in our tests, it told rightly whether a magnet has a net moment or is an antiferromagnet in 124 of 135, missed measured ordered moments by 0.4 μB on average, and gave an order to 9 of 22 that really have none. Its competing phases and elements may have used any of our builds. Put on one zero, their energies agreed within 0.13 meV per atom in nine of ten, but about one magnetic run in fifty ended in another state."}, "notes": ["The moments are spins alone, and a site's is that within a sphere whose radius is about 0.4 of its atom's shortest bond.", "The values with spin–orbit coupling rest on a further run, with no atom moved and the spins started along c. All the others leave it out.", "Without a U, the gap in r²SCAN+rVV10 of a compound with moments on an open d shell can be several times too narrow."], "caution": "Some of these results are doubtful; see the notes after them.", "structure": {"cell": {"a": 10.17, "b": 12.93, "c": 6.276, "beta": 120.55}, "sites": [["Ni", "2a", 0, 0, 0], ["Au", "2b", 0, 0.5, 0], ["Au", "2d", 0, 0.5, 0.5], ["C", "4h", 0, 0.3468, 0.5], ["C", "4i", 0.2837, 0, 0.9146], ["C", "8j", 0.085, 0.2152, 0.0926], ["N", "4h", 0, 0.2569, 0.5], ["N", "4i", 0.1627, 0, 0.8912], ["N", "8j", 0.1197, 0.121, 0.2443], ["H", "8j", 0.0842, 0.1322, 0.3681], ["H", "8j", 0.1188, 0.2856, 0.2045], ["H", "8j", 0.1479, 0.2115, -0.0056], ["H", "8j", 0.2344, 0.1093, 0.3431]], "relaxed_in": "r²SCAN+rVV10", "starting_structure": "a measured one from the Crystallography Open Database"}, "values": {"magnetic_order": "ferromagnetic", "kind_of_order_is_decided_in_this_method": false, "net_moment_μB_per_formula_unit": 2.0, "magnetisation_T": 0.066, "site_moments_μB": {"Ni": 1.61}, "with_spin_orbit": {"sizes_of_spin_moments_μB": {"Ni": 1.61}, "net_spin_moment_μB_per_formula_unit": 2.0}, "without_it_on_the_same_k_points": {"sizes_of_spin_moments_μB": {"Ni": 1.61}, "net_spin_moment_μB_per_formula_unit": 2.0}, "list_of_orders": [{"order": "spins opposed in none of the Ni–Ni pairs at 6.28 Å and half at 8.23 Å", "energy_meV_per_magnetic_atom": -0.1}, {"order": "spins opposed in all of the Ni–Ni pairs at 6.28 Å and half at 8.23 Å", "energy_meV_per_magnetic_atom": -0.1}, {"order": "spins opposed in all of the Ni–Ni pairs at 6.28 Å and none at 8.23 Å", "energy_meV_per_magnetic_atom": -0.1}, {"order": "spins opposed in all of the Ni–Ni pairs at 6.28 Å and all at 8.23 Å", "energy_meV_per_magnetic_atom": 0.0}, {"order": "parallel spins", "energy_meV_per_magnetic_atom": 0}]}, "ground_state": {"method": "r²SCAN+rVV10", "program": "dft", "energy_above_hull_meV_per_atom": 154}, "notes_on_the_results": {"notes": ["By their coarse meshes of k-points, the list's energies can be several meV off.", "The lowest orders that were compared lie within 1 meV per magnetic atom of each other, so in this method the crystal would order only below about 10 K, if at all, unless other pairs of spins couple more strongly.", "Its volume ends 7% smaller than in the measured structure from which it began. The calculation leaves out thermal and zero-point expansion.", "The magnetic order is undecided, since the lowest states are too close to rank with confidence. One of them has opposed spins and no net moment, and the values are for another.", "No state is clearly lower than this one, of those found from seven collinear starts. The list's distances and energies, per Ni, are from rougher runs with fewer k-points, on the structure relaxed from parallel spins. With the full k-points, and relaxed only where that promised a gain, the best other state lies 0.1 meV per Ni lower. That is so slight that parallel spins are shown by convention. The list leaves out further states, from 0.0 up.", "Removing the spin costs 1.6 eV with no atom moved, so that wasn't relaxed."]}}